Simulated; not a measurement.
{"formula": "MgTe", "space_group": "F-43m", "property": "core-level binding energy in X-ray photoemission", "of": {"line": "Te 3d5/2"}, "method": {"name": "HSE06 without the valence electrons' spin–orbit coupling, with a core electron taken out of one atom in a supercell of 32 atoms, and the valence electrons relaxed (ΔSCF)", "program": "dft", "known_error": "In our tests without moments, this calculation in HSE06 put 15 measured lines of elements past Ti too low by 0.4 to 2.8 eV, so only differences between one element's crystals should be set against measurements."}, "notes": ["The hole leaves the supercell charged. The DFT code adds 0.41 eV for its periodic images, with the electrons' permittivity of 5.0 that it gives in r²SCAN.", "Counted from the valence band's top, an energy tells as much of that top as of the atom's charge, and a spectrum that is counted from the Fermi level would lie higher.", "If the valence band's top is mainly of the p states of Te, spin–orbit coupling would raise it, and the energy with it, by tenths of an eV.", "The energies are the calculation's own, with no measured line to set their scale. In the supercell, the DFT code's search for a lower state of the electrons was off. Satellites, vibrations and surfaces are left out.", "The remaining notes are on the crystal's structure and ground state.", "The gap in r²SCAN+rVV10 is typically 20 to 30% too narrow, by our tests.", "With spin–orbit coupling a gap in r²SCAN+rVV10 is usually too narrow, so it needn't be nearer the real one than the gap without."], "values": {"binding_energy_from_the_valence_band_top_eV": 568.35, "counted_from": "the valence band's top"}, "structure": {"cell": {"a": 6.441}, "sites": [["Mg", "4a", 0, 0, 0], ["Te", "4c", 0.25, 0.25, 0.25]], "relaxed_in": "r²SCAN+rVV10", "starting_structure": "a calculated one from the Open Quantum Materials Database"}, "ground_state": {"method": "r²SCAN+rVV10", "program": "dft", "energy_above_hull_meV_per_atom": 0, "magnetic_order": "none"}, "notes_on_the_results": {"notes": ["The same calculation in plain r²SCAN gives 571.30 eV. Part of that difference is the core's own, and alike in all of the element's crystals."]}, "run_times": {"this_property": ["HSE06 single point (2 atoms, 128 k-points): 8 s on 16 vCPUs (AMD EPYC).", "r²SCAN DFPT permittivity and Born charges with their ground state (2 atoms, 5×5×5 k-mesh, 5×5×5 k-mesh for the density and further k-points of its own for the field's response): 3 s on 4 vCPUs (AMD EPYC).", "pydefect, image-charge correction: 2 s on 4 vCPUs (Intel Xeon).", "HSE06 ΔSCF core-level binding energy from a ground state and a spin-polarised core-hole run (32 atoms, 2×2×2 k-mesh): 6.0 min on 32 vCPUs (AMD EPYC).", "r²SCAN+rVV10 single point (2 atoms, 128 k-points): 3 s on 4 vCPUs (AMD EPYC).", "r²SCAN single point (2 atoms, 128 k-points): 2 s on 4 vCPUs (AMD EPYC).", "r²SCAN ΔSCF core-level binding energy from a ground state and a spin-polarised core-hole run (32 atoms, 2×2×2 k-mesh): 25 s on 16 vCPUs (AMD EPYC).", "Together these used 3.3 vCPU-hours."]}}